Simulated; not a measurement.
{"formula": "MnNi2Pd", "space_group": "P4/mmm", "property": "magnetic moments under pressure", "method": {"name": "r²SCAN, from cells of slightly less and more volume with the shape and atoms relaxed, at 0 K", "program": "dft", "known_error": "In our tests of r²SCAN on three strongly magnetic metals, the net moment's fall with pressure was within 12% of the measured one in two of them, but three times too small in YFe₂, and in 29 crystals whose d ln m/d ln V was 1 or more, another meta-GGA found no magnetic order in half, and typically differed by a factor of two in the rest."}, "notes": ["The remaining notes are on the crystal's structure and ground state.", "r²SCAN can give a metal moments that are too large, or that the real one lacks, and can choose the wrong order."], "values": {"log_moment_slope_with_log_volume": 0.38, "hydrostatic_bulk_modulus_GPa": 178}, "structure": {"cell": {"a": 3.693, "c": 3.658}, "sites": [["Mn", "1a", 0, 0, 0], ["Ni", "2e", 0, 0.5, 0.5], ["Pd", "1c", 0.5, 0.5, 0]], "relaxed_in": "r²SCAN", "starting_structure": "a calculated one from the Alexandria database"}, "ground_state": {"method": "r²SCAN", "program": "dft", "energy_above_hull_meV_per_atom": 61, "magnetic_order": "ferromagnetic"}, "notes_on_the_results": {"notes": ["With 2% less and more volume (steps of 0.02 in ln V), and the shape and atoms relaxed, in the same magnetic order, the pressure changes by +3.74 and −3.38 GPa, which is a bulk modulus of 178 GPa. Each 1% of volume changes a by 0.32% and c by 0.37%.", "The integral of the spin density's size, which is 1.55 μB per atom, changes by −0.76% when squeezed and by +0.78% when stretched, so d ln m/d ln V is 0.38. The net moment changes by −0.031 and +0.034 μB per formula unit."]}, "run_times": {"this_property": ["r²SCAN relaxation in a fixed cell, 5 runs (4 atoms, 4,056 k-points, spin-polarised, 1 step): 12 to 20 s each on 16 vCPUs (Intel Xeon), summing to 88 s."]}}